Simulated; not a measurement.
{"formula": "NaAlTe2", "space_group": "I4/mcm", "property": "surface energy and band edges", "of": {"face": "(2 1 1)", "termination": "NaAl, with Te at 0.25 Å beneath it as cut"}, "method": {"name": "r²SCAN+rVV10 on a slab", "program": "dft"}, "notes": ["The slab is bare and stoichiometric. A learned potential (PET-OMat) chose its cut and starting positions, from which r²SCAN+rVV10 relaxed it.", "The values leave out spin–orbit coupling.", "The remaining notes are on the crystal's structure and ground state.", "The gap in r²SCAN+rVV10 is typically 20 to 30% too narrow, by our tests."], "caution": "Some of these results are doubtful; see the notes after them.", "structure": {"cell": {"a": 8.2, "c": 6.823}, "sites": [["Na", "4a", 0, 0, 0.25], ["Al", "4b", 0, 0.5, 0.25], ["Te", "8h", 0.1738, 0.6738, 0]], "relaxed_in": "r²SCAN+rVV10", "starting_structure": "a calculated one from the Materials Project", "slab": {"atoms": 32, "thickness_A": 12.9, "surface_cell": {"a": 6.73, "b": 10.67, "gamma": 98.3}}}, "values": {"surface_energy_J_per_m2": null, "ionisation_energy_eV": null, "electron_affinity_eV": null}, "ground_state": {"method": "r²SCAN+rVV10", "program": "dft", "energy_above_hull_meV_per_atom": 0, "magnetic_order": "none"}, "notes_on_the_results": {"notes": ["More than 3.5 Å below the face, neighbouring atoms move 0.5 Å against each other as the slab relaxes, so it may no longer be a piece of this crystal. So its figures are unreliable, and none is given as a value.", "The cut breaks 11.3 Na–Te (3.48 Å) and 2.8 Al–Te (2.64 Å) bonds per nm², besides 1.4 Na–Na (3.41 Å) contacts, for the two new faces together."], "on_the_method": {"known_error": "None applies, since it gives no value."}}, "run_times": {"this_property": ["The learned potential PET-OMat, first guess at the structure, which DFT may not use (8 atoms): 11 s on 4 vCPUs (Intel Xeon).", "The learned potential PET-OMat, screening and relaxations of candidate slabs, 3 runs (at most 128 atoms): from 77 s (1 face) to 3.1 min (13 faces) on 16 vCPUs, summing to 5.8 min.", "r²SCAN+rVV10 relaxation in a fixed cell, 3 runs (6 k-points, cell with vacuum): from 9 s (24 atoms, 6 steps) to 81 s (32 atoms, 14 steps) on 16 vCPUs (AMD EPYC), summing to 2.0 min.", "r²SCAN+rVV10 single point, 3 runs: from 8 s (8 atoms, 48 k-points) to 22 s (24 atoms, 9 k-points, cell with vacuum) on 4 vCPUs (AMD EPYC), summing to 49 s.", "r²SCAN+rVV10 single point, 3 runs (cell with vacuum): from 11 s (40 atoms, 9 k-points) to 15 s (32 atoms, 6 k-points) on 16 vCPUs (AMD EPYC), summing to 40 s.", "r²SCAN+rVV10 single point, 4 runs: from 4 s (8 atoms, 54 k-points) to 96 s (64 atoms, 6 k-points, cell with vacuum) on 4 vCPUs, summing to 2.6 min.", "r²SCAN+rVV10 single point with band energies, 2 runs (cell with vacuum): 26 s (40 atoms, 9 k-points, bands at 16 k-points) and 56 s (64 atoms, 6 k-points, bands at 14 k-points) on 16 vCPUs (AMD EPYC).", "r²SCAN+rVV10 single point with band energies (8 atoms, 45 k-points, bands at 1 k-point): 6 s on 4 vCPUs (AMD EPYC).", "HSE06 single point with band energies (8 atoms, 45 k-points, bands at 5 k-points): 11 s on 16 vCPUs (AMD EPYC).", "HSE06 single point, 2 runs (4 k-points, cell with vacuum): 26 s (24 atoms) and 1.7 min (48 atoms) on 16 vCPUs (AMD EPYC).", "r²SCAN+rVV10 relaxation in a fixed cell, 2 runs (6 k-points, cell with vacuum): 4 s (48 atoms, 5 steps) and 4 s (64 atoms, 4 steps) on one H100 GPU.", "r²SCAN+rVV10 single point with band energies (8 atoms, 3×3×3 k-mesh, bands at 1 k-point): 3 s on 4 vCPUs (AMD EPYC 9R45).", "Together these used 3.5 vCPU-hours and 9 s of an H100.", "These runs were for 3 cuts of its faces together."]}}